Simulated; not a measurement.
{"material": "amorphous Sb₅Se₈₇Te₈", "family": "infrared chalcogenide glasses", "design": {"base": "Se", "second": "Te", "second_percent": 8, "third": "Sb", "third_percent": 5, "fourth": null, "fourth_percent": 0}, "nominal_atomic_percent": {"Sb": 5.0, "Se": 87.0, "Te": 8.0}, "method": "A learned potential (a NEP) cooled 6 melts of about 100 atoms (starting temperature 1200 K) at 0.7 K/ps, under 0.3 GPa, and another, PET-MAD, annealed them. r²SCAN+rVV10 then relaxed each glass's atoms and volume at 0 K. The melts were cooled under a load, which was chosen to bring six trial glasses near their measured densities. So fast a quench leaves more disorder than a real glass has, and the composition may really crystallise or unmix. The cells were relaxed in r²SCAN+rVV10 at one k-point, without spin, first by VASP and then more tightly by our DFT code, which moved a cell's atoms by up to 2.05 Å. The density, the neighbours, the spectrum and HSE06's levels are our DFT code's, of the cells as it left them. The moduli, the formation energy and any dielectric constant are VASP's, of the cells as VASP had left them. A cell counts as relaxed if no force is over 0.15 eV/Å. A learned potential proposes how the ions follow a strain or a field, and directions in which it slides are pinned. That can leave one cell's modulus a fifth too high. The moduli are Voigt's averages, an upper bound. Neighbours are counted within 0.4 Å of the sum of their covalent radii but not across four-membered rings, and their means are over the atoms. The mean bond length averages each kind of bond's median. The formation energy is from the elements' crystals and molecules, whose runs had their own cutoff and k-meshes, with no correction. The electrons' responses are plain r²SCAN's. The spectrum is our DFT code's, of independent electrons on a 2×2×2 mesh, with the empty bands raised by HSE06's shift. Tauc's line is fitted where α is 100,000 to 400,000 per cm. The index is at 1550 nm, from that spectrum alone. The index leaves out the defects' absorption, below the Tauc gap or under 0.25 eV in r²SCAN. From that cut up to the foot of the range of Tauc's fit, or to 0.2 eV above the cut if that is higher, ε₂ is capped by a curve of Tauc's form, (1 − cut/E)², which is scaled to meet the spectrum there, so that ε₂ falls to zero with no step. That shape is a choice. The index's standard error holds the cut and the cap still. A nearly gapless cell's index can be a fifth from the others'. The gap between a cell's HSE06 levels is left out where its gap at Γ in r²SCAN+rVV10 is under 0.25 eV, as such a cell may have a lower state with spin. In plain r²SCAN the mean gap of the cells whose HSE06 gaps are given is 0.83 eV at Γ, but 0.67 eV on the spectrum's mesh, so a gap at Γ can overstate a cell's band gap.", "check_against_measurements": {"summary": "Against measurements on chalcogenide films and glasses, this method's mean error, and its root-mean-square error in a change, were: density 3% low and 4% (32 cases, and 1 with no value); Young's modulus 14% low and 20% (32 cases); index 7% high and 11% (18 cases); dielectric constant κ 4% high and 24% (8 cases, and 2 with no value); Tauc gap 22% low and 29% (27 cases). Over amorphous materials of all sorts, they were 1% high and 2% for 50 bond lengths, and 1% high and 13% for 53 coordination numbers. Between like materials the Tauc gap did no better than predicting no change. There were too few cases to judge dielectric constant κ. No formation energy or thermal conductivity was compared. The check didn't have the cap on the spectrum, or our DFT code's relaxation, spectra and levels, so the errors with those are untested.", "properties": {"density": {"bar": "met", "least_change_taken_as_resolved": "10%"}, "Young's modulus": {"bar": "missed, with an error in a change of 20%, against a bar of 13% and 44% for predicting no change", "least_change_taken_as_resolved": "22%"}, "refractive index": {"bar": "missed, with an error in a change of 11%, against a bar of 3.5% and 22% for predicting no change", "least_change_taken_as_resolved": "13%"}, "mean bond length": {"bar": "missed, with an error in a change of 2.7% among films, against a bar of 2% and 22% for predicting no change", "least_change_taken_as_resolved": "4%"}, "mean coordination number": {"bar": "missed, with an error in a change of 13% (15% among films), against a bar of 10% and 69% for predicting no change", "least_change_taken_as_resolved": "17%"}}, "failed": {"Tauc gap, between like materials": "an error in a change of 29%, against a bar of 9% and 24% for predicting no change"}}, "density_g_per_cm3": {"mean": 4.496, "standard_error": 0.015, "cells": 5}, "youngs_modulus_gpa": null, "refractive_index": {"mean": 2.963, "standard_error": 0.025, "cells": 5}, "tauc_gap_ev": {"mean": 1.15, "standard_error": 0.049, "cells": 5}, "mean_coordination": {"mean": 2.076, "standard_error": 0.015, "cells": 5}, "mean_bond_length_angstrom": {"mean": 2.438, "standard_error": 0.003, "cells": 5}, "formation_energy_ev_per_atom": {"mean": 0.072, "standard_error": 0.003, "cells": 5}, "reuss_lower_bound_on_youngs_modulus_gpa": null, "neighbours": {"Sb": {"Se": {"number": 3.231, "median_distance_angstrom": 2.636}}, "Se": {"Sb": {"number": 0.193, "median_distance_angstrom": 2.636}, "Se": {"number": 1.614, "median_distance_angstrom": 2.357}, "Te": {"number": 0.189, "median_distance_angstrom": 2.57}}, "Te": {"Se": {"number": 2.05, "median_distance_angstrom": 2.57}, "Te": {"number": 0.15, "median_distance_angstrom": 2.871}}}, "spectrum": {"note": "Near and below the gap it includes the defect states that so fast a quench leaves. There one cell's transition can dominate, and so coarse a mesh can exaggerate it. Points that those lowest transitions dominate are left out.", "photon_energy_ev": [0.1, 1.1, 1.6, 2.1, 2.6, 3.1, 3.6, 4.1], "epsilon_2": [0.0, 0.744, 2.183, 5.352, 7.812, 9.069, 9.413, 8.993]}, "each_cells_hse06_gap_between_levels_at_gamma_ev": [1.091, 0.91, null, 1.425, 1.393], "hse06_shift_of_the_spectrum_ev": 0.459, "each_cells_refractive_index": [2.991, 3.027, 2.953, 2.966, 2.878], "notes_on_the_results": {"why_null": "Values of youngs_modulus_gpa and reuss_lower_bound_on_youngs_modulus_gpa that aren't known to be sound are left out.", "remarks": ["Cell 1 gave no response to a field. As VASP had left it, its gap in r²SCAN is under 0.25 eV, which is too narrow for a finite field.", "Cell 2 gave no response to a field. As VASP had left it, its gap in r²SCAN is under 0.25 eV, which is too narrow for a finite field.", "Cell 3 gave no relaxation. The relaxation stalled.", "Cell 4 gave no response to a field. As VASP had left it, its gap in r²SCAN is under 0.25 eV, which is too narrow for a finite field.", "HSE06's highest filled and lowest empty levels at Γ may be a defect's.", "HSE06's shift is how much further apart it puts the six levels on each side of the gap, on average, than r²SCAN does.", "Tauc's line is fitted to the cells' mean r²SCAN spectrum of independent electrons, raised by HSE06's shift, where α is 100,000 to 400,000 cm⁻¹.", "The cells that have a spectrum have a mean density of 4.496 g/cm³.", "The index depends on the place and the shape of its cut. With a linear ramp from 0.2 eV below the cut to 0.2 eV above it, in place of the cap, it would be 3.000."]}, "run_times": ["melt and quench on a learned NEP in LAMMPS, and an anneal on PET-MAD-S 1.6, 6 runs (97 to 103 atoms): 696 to 1,310 s each on 4 vCPUs (AMD EPYC, Intel Xeon).", "r²SCAN+rVV10 relaxation in our DFT code, 5 runs (97 to 103 atoms): 161 to 648 s each on 8 vCPUs (AMD EPYC, Intel Xeon).", "r²SCAN optical spectrum and HSE06 levels in our DFT code, 5 runs (97 to 103 atoms): 139 to 273 s each on 16 vCPUs (AMD EPYC)."]}